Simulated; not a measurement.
{"what": "the O 1s XPS line, atom by atom", "series": ["the O 1s line in this stack, by the atom's bonds and depth, with typical atoms of the commonest and the most unlike bondings", "the O 1s line of a film, from that of the amorphous SiO₂ beside it, by the film", "the O 1s line of O in each bonding at an interface, from that of the amorphous SiO₂ there, by the stack"], "stack": "HfO₂/SiO₂ on Si(001) (model 2)", "model": "The clean cell has 289 atoms and is 10.9 × 10.9 Å in the plane. It repeats 16 Å of Si, 6 Å of amorphous SiO₂, 11 Å of amorphous HfO₂ and 6 Å of amorphous SiO₂, with no vacuum. The cell is a periodic stack of 16 Å of Si(001), at its own r²SCAN lattice in the plane, and 11 Å of amorphous HfO₂, of about 9.3 g/cm³, with 6 Å of amorphous SiO₂ between them on each side. The channel's two faces have 24 Si–O and 4 Si–H bonds, and 2 Si–Si between their own atoms. The film has just enough oxygen to close every shell. The learned potentials NEP89 and PET-MAD melted the film and cooled it over about 160 ps, with restraints that kept the faces' chosen bonds, the layers and a small dipole, and kept it from crystallising. It was chosen from several such quenches for a clean gap and a weak field in the channel, in r²SCAN. r²SCAN made and undid 48 defects in it, to let it settle, and relaxed its atoms and its period. A real interface has many local structures, and this is only one model. The disorder of so small a cell leaves a built-in field of about 0.6 V/nm in the film, in HSE06, which shifts its levels with depth.", "method": "XPS binding energies by ΔSCF in VASP 6.6.1, with plane waves to 420 eV and PAW potentials, in the screened hybrid HSE06, the meta-GGA r²SCAN and the GGA PBEsol, each self-consistent. A binding energy is the total energy with one core electron taken from one atom, less the ground state's, with the atoms held. The valence electrons relax about the hole. The hole is spherical and has no spin, and the other core electrons are frozen, so there are no multiplets, spin–orbit splittings, satellites or widths. The structures were relaxed beforehand in our DFT code's HSE06. The runs have the one k-point (¼, ¼, ¼). The electron leaves the cell, and the hole's periodic images are removed by this study's own solution of Komsa and Pasquarello's model, with the layers' calculated optical permittivities. That leaves a lone hole at its nearest interface, with the thick layer on each side going on for ever, and with any layer of under 8.5 Å between them as it is. No layer has free carriers. The PAW files are H, Hf_sv_GW, O and Si_GW. VASP's warning from BRMIX comes once, as a charged cell's run starts from neutral atoms' densities, and is harmless there. Where mixing didn't settle, a run went on by direct minimisation, and any error from FEXCP is that first try's.", "known_errors": "Against measurements, this study's HSE06 values (r²SCAN's at metals) were off on average by 0.32 eV (28.4%) in 55 shifts of atoms at interfaces or defects (with the right sign in 50 of the 51 of 0.3 eV or more), 0.33 eV (12.1%) in 16 shifts between layers (with the right sign in 16 of the 16 of 0.3 eV or more) and 0.42 eV (42% of a typical shift of 1 eV) in 38 lines counted from another element's or from a metal's Fermi level. Our marks are 25% with nine right signs in ten for each of the first two groups, and 0.5 eV for the third. By those, the first misses. Without GeO₂'s values, whose miss led us to change Ge's PAW file, the first group was 0.29 eV (26.6%) off, and the first misses. 49 more measured values have no calculated one. A measured peak's assignment to a bonding is itself often inferred, and some were measured on another shell, as Ga's and Ge's 3d. Of the shifts in the first two groups, O's 12 were 0.50 eV (32.1%) off. As a test of the frozen core, HSE06's shifts between gas molecules were set against all-electron ΔSCF in PySCF: O 1s was, on average over 15 shifts, 0.02 eV (1%) off. In r²SCAN, a cell of twice the area moved six shifts in three clean stacks by up to 0.04 eV (4% of a shift of 1 eV), and a 4 × 4 mesh of k-points by up to 0.01. A shift between two layers includes this model's interface dipole. Its error can only be judged from the band offsets, which have the functional's own error too. In our DFT code's HSE06 its barrier for holes from Si into amorphous SiO₂, as a mean over its interfaces, is 0.63 eV (14%) under the median of 4 laboratories' measurements. In our DFT code's HSE06 its barrier for holes from amorphous HfO₂ into amorphous SiO₂, as a mean over its interfaces, is 0.32 eV (32%) under the median of 2 laboratories' measurements.", "notes": ["A hole and its periodic images can pull an empty level under the filled ones, and the lowest state then has electrons in that level, which sudden photoemission need not put there. Where that happened or was likely, or the run didn't settle, the value is instead that of the state which direct minimisation reaches from the ground state's orbitals, with no empty bands, of which VASP warns. That is so in PBEsol for O171, O240, O235 and O160, and in r²SCAN and PBEsol for O210 and O186.", "No value is given where the far atoms' levels don't move as a lone hole would move them, so that its images can't be removed. That is so in PBEsol for O133."], "conventions": "A shift is positive where the binding energy is higher, and counts from a layer's mean line in the clean stack: O 1s from that of the amorphous SiO₂ between interfaces 1 and 2. A mean line is that of the layer's regular inner atoms, with their mean initial state and the mean screening of up to three of them. A shift's initial-state part is that of the core's Kohn–Sham level in the ground state, and its final-state part is the rest, which comes from how the hole is screened. Each binding energy is calculated as a difference from the same line in a gas, and put on an absolute scale by the measured O 1s at 539.9 eV in H₂O (as given in Huang, J. Chem. Theory Comput., 20, 7990, 2024). A shift uses no measured value. The valence edge of Si is its bulk's, at the layer's middle in the clean stack, in each functional's own bands, and a crystal's includes spin–orbit coupling. Its distance from this cell's last filled level is our DFT code's, with r²SCAN's for PBEsol. A measurement from the Fermi level is higher by that level's height over the edge. An IAO charge is an atom's charge in our DFT code's intrinsic atomic orbitals, in HSE06, without the hole. Atoms keep their numbers in the clean stack. A depth counts from the plane that divides two layers, which an interface's own atoms can lie on either side of. Interface 1 is the upper (001) face of Si under SiO₂. Interface 2 is the first interface of SiO₂ with HfO₂. Interface 3 is the second interface of SiO₂ with HfO₂. Interface 4 is the lower (001) face of Si under SiO₂.", "mean_lines": [{"line": "O 1s", "layer": "amorphous SiO₂ between interfaces 1 and 2", "inner_atoms": 13, "of_which_a_hole_counts_in_the_mean": 3, "shift_eV": "the zero", "O 1s binding energy from the valence edge of Si, eV": {"HSE06": 532.25, "r²SCAN": 532.54, "PBEsol": 532.67}, "standard_deviation_of_their_initial_state_shifts_in_PBEsol_eV": 0.13, "slope_of_the_layer's_initial_state_shifts_along_z_in_PBEsol_eV_per_nm": -0.11, "part of the line that is screening by the other layers, in the continuum model, eV": -0.52}, {"line": "O 1s", "layer": "amorphous HfO₂", "inner_atoms": 31, "of_which_a_hole_counts_in_the_mean": 3, "shift_eV": {"HSE06": -1.71, "r²SCAN": -1.77, "PBEsol": -1.64}, "O 1s binding energy from the valence edge of Si, eV": {"HSE06": 530.54, "r²SCAN": 530.77, "PBEsol": 531.03}, "standard_deviation_of_their_initial_state_shifts_in_PBEsol_eV": 0.25, "slope_of_the_layer's_initial_state_shifts_along_z_in_PBEsol_eV_per_nm": -0.56, "part of the line that is screening by the other layers, in the continuum model, eV": 0.01}, {"line": "O 1s", "layer": "amorphous SiO₂ between interfaces 3 and 4", "inner_atoms": 15, "of_which_a_hole_counts_in_the_mean": 3, "shift_eV": {"HSE06": -0.4, "r²SCAN": -0.38, "PBEsol": -0.34}, "O 1s binding energy from the valence edge of Si, eV": {"HSE06": 531.84, "r²SCAN": 532.16, "PBEsol": 532.34}, "standard_deviation_of_their_initial_state_shifts_in_PBEsol_eV": 0.23, "slope_of_the_layer's_initial_state_shifts_along_z_in_PBEsol_eV_per_nm": 0.22, "part of the line that is screening by the other layers, in the continuum model, eV": -0.47}], "atoms_with_a_hole": [{"atom": "O255", "place": "2.5 Å into the amorphous SiO₂ from interface 1", "bonds_angstrom": {"Si176": 1.614, "Si146": 1.639}, "bond_angles_degrees": [178], "iao_charge": -0.92, "O 1s shift, eV": {"HSE06": -0.03, "r²SCAN": -0.01, "PBEsol": -0.02}, "parts_of_PBEsol's_shift_eV": {"initial_state": 0.01, "final_state": -0.03}}, {"atom": "O229", "place": "2.6 Å into the amorphous SiO₂ from interface 1", "bonds_angstrom": {"Si196": 1.639, "Si146": 1.646}, "bond_angles_degrees": [133], "iao_charge": -0.92, "O 1s shift, eV": {"HSE06": -0.23, "r²SCAN": -0.23, "PBEsol": -0.21}, "parts_of_PBEsol's_shift_eV": {"initial_state": -0.13, "final_state": -0.08}}, {"atom": "O275", "place": "1.9 Å into the amorphous SiO₂ from interface 2", "bonds_angstrom": {"Si162": 1.599, "Si218": 1.615}, "bond_angles_degrees": [140], "iao_charge": -0.91, "O 1s shift, eV": {"HSE06": 0.18, "r²SCAN": 0.17, "PBEsol": 0.16}, "parts_of_PBEsol's_shift_eV": {"initial_state": 0.05, "final_state": 0.11}}, {"atom": "O153", "place": "1.3 Å into the amorphous SiO₂ from interface 2", "bonds_angstrom": {"Si162": 1.642, "Hf271": 2.104, "Hf190": 2.404}, "bond_angles_degrees": [110, 121, 128], "iao_charge": -0.87, "O 1s shift, eV": {"HSE06": -0.43, "r²SCAN": -0.47, "PBEsol": -0.46}, "parts_of_PBEsol's_shift_eV": {"initial_state": 0.17, "final_state": -0.63}}, {"atom": "O235", "place": "0.5 Å into the amorphous SiO₂ from interface 2", "bonds_angstrom": {"Si218": 1.603, "Hf250": 1.944}, "bond_angles_degrees": [104], "iao_charge": -0.82, "O 1s shift, eV": {"HSE06": -1.24, "r²SCAN": -1.27, "PBEsol": -1.21}, "parts_of_PBEsol's_shift_eV": {"initial_state": -0.69, "final_state": -0.52}}, {"atom": "O160", "place": "0.1 Å into the amorphous HfO₂ from interface 2", "bonds_angstrom": {"Si170": 1.633, "Hf231": 2.192, "Hf237": 2.206}, "bond_angles_degrees": [97, 105, 121], "iao_charge": -0.86, "O 1s shift, eV": {"HSE06": -0.43, "r²SCAN": -0.5, "PBEsol": -0.48}, "parts_of_PBEsol's_shift_eV": {"initial_state": 0.13, "final_state": -0.61}}, {"atom": "O210", "place": "0.8 Å into the amorphous HfO₂ from interface 2", "bonds_angstrom": {"Hf237": 2.126, "Hf271": 2.191, "Hf225": 2.191, "Hf190": 2.44}, "iao_charge": -0.8, "O 1s shift, eV": {"HSE06": -0.97, "r²SCAN": -1.05, "PBEsol": -0.96}, "parts_of_PBEsol's_shift_eV": {"initial_state": 0.28, "final_state": -1.24}}, {"atom": "O186", "place": "1.9 Å into the amorphous HfO₂ from interface 2", "bonds_angstrom": {"Si170": 1.617, "Hf125": 2.191, "Hf237": 2.587, "Hf161": 2.786}, "iao_charge": -0.91, "O 1s shift, eV": {"HSE06": -0.71, "r²SCAN": -0.73, "PBEsol": -0.74}, "parts_of_PBEsol's_shift_eV": {"initial_state": 0.09, "final_state": -0.83}}, {"atom": "O171", "place": "4.0 Å into the amorphous HfO₂ from interface 2", "bonds_angstrom": {"Hf125": 2.003, "Hf197": 2.077, "Hf257": 2.134}, "bond_angles_degrees": [106, 113, 138], "iao_charge": -0.77, "O 1s shift, eV": {"HSE06": -1.42, "r²SCAN": -1.48, "PBEsol": -1.38}, "parts_of_PBEsol's_shift_eV": {"initial_state": -0.2, "final_state": -1.18}}, {"atom": "O240", "place": "4.9 Å into the amorphous HfO₂ from interface 3", "bonds_angstrom": {"Hf188": 2.046, "Hf141": 2.058, "Hf280": 2.264}, "bond_angles_degrees": [94, 98, 161], "iao_charge": -0.79, "O 1s shift, eV": {"HSE06": -2.01, "r²SCAN": -2.05, "PBEsol": -1.93}, "parts_of_PBEsol's_shift_eV": {"initial_state": -0.62, "final_state": -1.31}}, {"atom": "O133", "place": "4.5 Å into the amorphous HfO₂ from interface 3", "bonds_angstrom": {"Hf257": 2.072, "Hf279": 2.083, "Hf228": 2.088}, "bond_angles_degrees": [103, 103, 147], "iao_charge": -0.77, "O 1s shift, eV": {"HSE06": -1.79, "r²SCAN": -1.83}}, {"atom": "O207", "place": "3.6 Å into the amorphous HfO₂ from interface 3", "bonds_angstrom": {"Hf213": 2.11, "Hf158": 2.338, "Hf150": 2.405, "Hf267": 2.423, "Hf172": 2.823}, "iao_charge": -0.84, "O 1s shift, eV": {"HSE06": -2.35, "r²SCAN": -2.37, "PBEsol": -2.2}, "parts_of_PBEsol's_shift_eV": {"initial_state": -0.73, "final_state": -1.47}}, {"atom": "O263", "place": "1.7 Å into the amorphous HfO₂ from interface 3", "bonds_angstrom": {"Hf213": 1.978, "Hf194": 2.076, "Hf158": 2.098}, "bond_angles_degrees": [109, 110, 141], "iao_charge": -0.75, "O 1s shift, eV": {"HSE06": -1.89, "r²SCAN": -1.92, "PBEsol": -1.78}, "parts_of_PBEsol's_shift_eV": {"initial_state": -0.75, "final_state": -1.03}}, {"atom": "O282", "place": "0.7 Å into the amorphous HfO₂ from interface 3", "bonds_angstrom": {"Si130": 1.602, "Hf213": 1.962}, "bond_angles_degrees": [146], "iao_charge": -0.87, "O 1s shift, eV": {"HSE06": -1.92, "r²SCAN": -1.9, "PBEsol": -1.81}, "parts_of_PBEsol's_shift_eV": {"initial_state": -1.29, "final_state": -0.52}}, {"atom": "O163", "place": "0.7 Å into the amorphous HfO₂ from interface 3", "bonds_angstrom": {"Si203": 1.642, "Hf198": 2.23, "Hf284": 2.278}, "bond_angles_degrees": [106, 122, 132], "iao_charge": -0.89, "O 1s shift, eV": {"HSE06": -1.36, "r²SCAN": -1.36, "PBEsol": -1.27}, "parts_of_PBEsol's_shift_eV": {"initial_state": -0.62, "final_state": -0.65}}, {"atom": "O166", "place": "0.2 Å into the amorphous HfO₂ from interface 3", "bonds_angstrom": {"Si281": 1.623, "Si203": 1.644}, "bond_angles_degrees": [142], "iao_charge": -0.93, "O 1s shift, eV": {"HSE06": -0.4, "r²SCAN": -0.37, "PBEsol": -0.35}, "parts_of_PBEsol's_shift_eV": {"initial_state": -0.35, "final_state": 0.0}}, {"atom": "O262", "place": "0.1 Å into the amorphous SiO₂ from interface 3", "bonds_angstrom": {"Si286": 1.62, "Hf183": 2.178, "Hf213": 2.305}, "bond_angles_degrees": [104, 104, 134], "iao_charge": -0.88, "O 1s shift, eV": {"HSE06": -0.77, "r²SCAN": -0.81, "PBEsol": -0.74}, "parts_of_PBEsol's_shift_eV": {"initial_state": -0.17, "final_state": -0.57}}, {"atom": "O244", "place": "0.8 Å into the amorphous SiO₂ from interface 3", "bonds_angstrom": {"Si145": 1.596, "Hf194": 1.972}, "bond_angles_degrees": [146], "iao_charge": -0.87, "O 1s shift, eV": {"HSE06": -1.7, "r²SCAN": -1.67, "PBEsol": -1.59}, "parts_of_PBEsol's_shift_eV": {"initial_state": -1.15, "final_state": -0.44}}, {"atom": "O272", "place": "1.6 Å into the amorphous SiO₂ from interface 3", "bonds_angstrom": {"Si247": 1.681, "Si286": 1.695, "Hf183": 2.385}, "bond_angles_degrees": [94, 125, 128], "iao_charge": -0.89, "O 1s shift, eV": {"HSE06": 0.61, "r²SCAN": 0.6, "PBEsol": 0.59}, "parts_of_PBEsol's_shift_eV": {"initial_state": 0.79, "final_state": -0.2}}, {"atom": "O254", "place": "2.9 Å into the amorphous SiO₂ from interface 3", "bonds_angstrom": {"Si182": 1.609, "Si287": 1.615}, "bond_angles_degrees": [131], "iao_charge": -0.92, "O 1s shift, eV": {"HSE06": -0.62, "r²SCAN": -0.6, "PBEsol": -0.53}, "parts_of_PBEsol's_shift_eV": {"initial_state": -0.72, "final_state": 0.19}}, {"atom": "O159", "place": "3.0 Å into the amorphous SiO₂ from interface 3", "bonds_angstrom": {"Si247": 1.589, "Si122": 1.629}, "bond_angles_degrees": [147], "iao_charge": -0.91, "O 1s shift, eV": {"HSE06": -0.15, "r²SCAN": -0.11, "PBEsol": -0.1}, "parts_of_PBEsol's_shift_eV": {"initial_state": -0.24, "final_state": 0.14}}, {"atom": "O157", "place": "3.0 Å into the amorphous SiO₂ from interface 3", "bonds_angstrom": {"Si214": 1.611, "Si222": 1.634}, "bond_angles_degrees": [137], "iao_charge": -0.92, "O 1s shift, eV": {"HSE06": -0.52, "r²SCAN": -0.5, "PBEsol": -0.44}, "parts_of_PBEsol's_shift_eV": {"initial_state": -0.52, "final_state": 0.08}}, {"atom": "O110", "place": "0.2 Å into the Si from interface 4", "bonds_angstrom": {"Si2": 1.627, "Si1": 1.629}, "bond_angles_degrees": [151], "iao_charge": -0.9, "O 1s shift, eV": {"HSE06": -1.44, "r²SCAN": -1.4, "PBEsol": -1.34}, "parts_of_PBEsol's_shift_eV": {"initial_state": -0.38, "final_state": -0.96}}], "agreement_of_the_functionals_on_those_shifts": {"margin": 0.1, "all methods": {"on_each_atom's_sign": {"agree": 21, "disagree": 0, "too_close_to_tell": 2}, "on_each_pair's_order": {"agree": 231, "disagree": 0, "too_close_to_tell": 22}}, "r²SCAN against HSE06": {"on_each_atom's_sign": {"agree": 22, "disagree": 0, "too_close_to_tell": 1}, "on_each_pair's_order": {"agree": 233, "disagree": 0, "too_close_to_tell": 20}, "mean_difference": -0.0117, "mean_absolute_difference_as_percent_of_the_mean_size": 3.1, "mean_absolute_difference_in_changes_between_atoms_as_percent_of_their_mean_size": 4.4}, "PBEsol against HSE06": {"on_each_atom's_sign": {"agree": 20, "disagree": 0, "too_close_to_tell": 2}, "on_each_pair's_order": {"agree": 212, "disagree": 0, "too_close_to_tell": 19}, "mean_difference": 0.0459, "mean_absolute_difference_as_percent_of_the_mean_size": 6.1, "mean_absolute_difference_in_changes_between_atoms_as_percent_of_their_mean_size": 7.1}}, "PBEsol's initial-state shifts of all the O atoms, with no hole": [{"layer": "amorphous SiO₂ between interfaces 1 and 2", "bonded_to": "two Hf and one Si", "atoms": 3, "mean_eV": 0.2, "range_eV": [0.04, 0.4]}, {"layer": "amorphous SiO₂ between interfaces 1 and 2", "bonded_to": "one Hf and one Si", "atoms": 4, "mean_eV": -0.65, "range_eV": [-0.86, -0.25]}, {"layer": "amorphous SiO₂ between interfaces 1 and 2", "bonded_to": "two Si and one Hf", "atoms": 1, "mean_eV": 0.92}, {"layer": "amorphous SiO₂ between interfaces 1 and 2", "bonded_to": "two Si", "atoms": 23, "mean_eV": -0.04, "range_eV": [-0.39, 0.3]}, {"layer": "amorphous HfO₂", "bonded_to": "three Hf", "atoms": 43, "mean_eV": -0.47, "range_eV": [-1.0, 0.08]}, {"layer": "amorphous HfO₂", "bonded_to": "four Hf", "atoms": 9, "mean_eV": -0.13, "range_eV": [-0.52, 0.29]}, {"layer": "amorphous HfO₂", "bonded_to": "five Hf", "atoms": 1, "mean_eV": -0.73}, {"layer": "amorphous HfO₂", "bonded_to": "three Hf and one Si", "atoms": 1, "mean_eV": 0.09}, {"layer": "amorphous HfO₂", "bonded_to": "two Hf and one Si", "atoms": 8, "mean_eV": -0.03, "range_eV": [-0.62, 0.28]}, {"layer": "amorphous HfO₂", "bonded_to": "one Hf and one Si", "atoms": 3, "mean_eV": -0.96, "range_eV": [-1.29, -0.71]}, {"layer": "amorphous HfO₂", "bonded_to": "two Si", "atoms": 1, "mean_eV": -0.35}, {"layer": "amorphous SiO₂ between interfaces 3 and 4", "bonded_to": "two Hf and one Si", "atoms": 1, "mean_eV": -0.17}, {"layer": "amorphous SiO₂ between interfaces 3 and 4", "bonded_to": "one Hf and one Si", "atoms": 6, "mean_eV": -1.11, "range_eV": [-1.28, -0.94]}, {"layer": "amorphous SiO₂ between interfaces 3 and 4", "bonded_to": "two Si and one Hf", "atoms": 1, "mean_eV": 0.79}, {"layer": "amorphous SiO₂ between interfaces 3 and 4", "bonded_to": "two Si", "atoms": 25, "mean_eV": -0.43, "range_eV": [-0.83, 0.05]}], "median minutes for one hole on 32 CPUs, with each functional starting from the last one's orbitals": {"PBEsol": 10.2, "r²SCAN": 11.6, "HSE06": 59.8}, "run_times": ["single points of the ground state in VASP, in PBEsol, then r²SCAN, then HSE06 (289 atoms): 5,126 s on 32 vCPUs (AMD EPYC).", "single points with a core hole in VASP, in PBEsol, then r²SCAN, then HSE06, 23 runs (289 atoms): 2,750 to 16,005 s each on 32 vCPUs (AMD EPYC, Intel Xeon).", "single points with a core hole and no empty bands in VASP, from PBEsol's ground state, in PBEsol, 4 runs (289 atoms): 516 to 908 s each on 32 vCPUs (AMD EPYC, Intel Xeon).", "single points with a core hole and no empty bands in VASP, from PBEsol's ground state, in PBEsol, then r²SCAN, 2 runs (289 atoms): 1,042 to 1,345 s each on 32 vCPUs (AMD EPYC)."]}